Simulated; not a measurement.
{"formula": "Cd4TeSe3", "space_group": "R3m", "property": "a calculation that gave no result", "of": {"calculation": "a switching path"}, "method": {"name": "a switching path, for the crystal as relaxed in r²SCAN+rVV10", "program": "The DFT code for the ground state"}, "notes": ["The remaining notes are on the crystal's structure and ground state.", "The ground state's two gaps alone don't show whether spin–orbit coupling has inverted the bands.", "With spin–orbit coupling a gap in r²SCAN+rVV10 is usually too narrow, unless the bands are inverted, so it needn't be nearer the real one than the gap without."], "caution": "The crystal's structure or ground state is in some doubt; see the notes after the results.", "structure": {"cell": {"a": 4.388, "c": 42.991}, "sites": [["Cd", "3a", 0, 0, 0], ["Cd", "3a", 0, 0, 0.2419], ["Cd", "3a", 0, 0, 0.4943], ["Cd", "3a", 0, 0, 0.747], ["Te", "3a", 0, 0, 0.3074], ["Se", "3a", 0, 0, 0.0612], ["Se", "3a", 0, 0, 0.5559], ["Se", "3a", 0, 0, 0.8085]], "relaxed_in": "r²SCAN+rVV10", "starting_structure": "a calculated one from the Alexandria database"}, "ground_state": {"method": "r²SCAN+rVV10", "program": "dft", "energy_above_hull_meV_per_atom": 14, "magnetic_order": "none"}, "notes_on_the_results": {"notes": ["The polarisation would be the change from a reference, a non-polar structure halfway to the reversed crystal, and each one that DFT was given couldn't be relaxed, or changed too far as it relaxed. The search found only far references, which take a large shear, or a shift of over 1.2 Å for some atom or 0.56 Å as a root mean square. A real crystal may well not switch by so long a route. Of four far references that were found, DFT was given only the nearest two.", "The remaining notes are on the crystal's structure and ground state.", "Another structure of this formula, one from the Materials Project in space group Pmm2, lies 6 meV per atom below the crystal.", "In r²SCAN+rVV10, a gap as narrow as this crystal's is often half the real one, or less."]}, "run_times": {"this_calculation": ["The learned potential PET-OMat, screening of polarisation-switching paths (8 atoms, 4 paths): 26 s on 4 vCPUs (AMD EPYC).", "r²SCAN+rVV10 relaxation, 6 runs (8 atoms): from 13 s (96 k-points, 14 steps) to 34 s (432 k-points, 4 steps) on 16 vCPUs, summing to 2.1 min.", "Together these used 36 vCPU-minutes."]}}